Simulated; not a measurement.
{"capacitor": "A film of tetragonal (P4mm) PbZr₀.₅Ti₀.₅O₃ (001), 17 cation planes thick, ending in PbO, at the polar bulk's lattice, between TiC(001) electrodes", "model": "It's a periodic stack at 0 K, which starts as one domain with abrupt, coherent interfaces, though the search may move their outermost anions. One slab of the electrode joins the film's top to the next image's bottom, which shorts the capacitor. The cell's area is 31.8 Å², each plane has 2 of the film's cations, and the electrodes are strained onto it. The alloy is one ordered arrangement, with the same composition in every layer, so its gap can differ from a random alloy's. All but three planes at each face of the film move sideways as one, so in its middle the octahedra can't tilt, nor the film polarise in its plane. Each electrode is centred on the fourfold axis of a simple perovskite's cell, and the stack is held to whatever symmetry it has.", "method": "Plane-wave PAW DFT in VASP 6.6.1 at 520 eV, with 3 irreducible k-points, Gaussian smearing of 0.15 eV and no spin. For each face the learned potential PET-MAD proposed structures, from the registries that keep a simple perovskite's fourfold axis, at one orientation of the electrode. The whole stack's atoms and its third cell vector were then relaxed in r²SCAN+rVV10, with PET-MAD proposing the steps. Every other method is a single point on that structure. A barrier is the distance from the Fermi level to the film's band edge, extrapolated to its outermost cations along the straight line of the electrostatic potential at its middle's atoms, whose slope is the field. In a polar (001) fluorite that line is fitted with a tail from each face, which falls to 31% a plane, so its field is the one that the middle would have without the faces' distortions. r²SCAN+rVV10's edges are those of a crystal that repeats the film's middle, on a Γ-centred mesh and without spin–orbit coupling. Each other method's edges are those, moved by its difference from r²SCAN+rVV10 in the bulk. r²SCAN+rVV10, PBEsol, LDA and RPBE, whose gaps are too small, are each self-consistent in the whole stack, as is TASK, whose gap is wider. The values with HSE06's edges keep r²SCAN+rVV10's potential and Fermi level in the stack. HSE06's shift of the bulk's edges is calculated with the PAW file Pb_d, and everything else with Pb_d_GW. The polarisation is the Berry phase of the crystal that repeats the middle, and the displacement field adds the electrons' response to the film's field, by PBEsol's optical permittivity. A layer's offset is null where it lacks a fifth or more of the bulk's anions. A contact is a pair within 1.2 times the sum of its covalent radii, and isn't a bond where anions lie between two metals.", "known_errors": "These ideal interfaces miss our marks against measured ones, which are rough, oxidised and full of defects. Our 52 barriers with HSE06's edges are a mean of 0.6 eV (28%) off, counting three that we couldn't calculate as wholly wrong, and their changes between electrodes 0.47 eV (94%), with 71% of signs right. In GaN the Fermi level always came out too near the valence band, by up to 1.2 eV. In our own tests, HSE06 in the whole stack differed from its edges alone by a mean of 0.15 eV, and by up to 0.7 (25%). An electrode twice as thick moved two stacks' barriers by up to 0.07 eV (3%), and Quantum ESPRESSO matched VASP's PBEsol barriers to a mean of 0.01 eV (under 1%). The barriers' changes on switching also miss our mark. Eight are a mean of 0.7 eV (130%) from measured ones, which is worse than guessing no change. SrRuO₃'s screening length on BaTiO₃ is 2.1 and 3.4 times two measured ones. An electrode twice as thick moved two stacks' changes by 0.05 eV (14 and 10%). Faces of nearly the same energy can have very different barriers, and the search can miss a lower one. Between HfO₂, Hf₀.₅Zr₀.₅O₂ and ZrO₂ on one electrode, beyond the usual shift between those films, 30% of the barriers differed by over 0.25 eV (14% of their mean), and the worst by 2.5 eV, which can reverse the change on switching. So such a difference may come from the face that was found, and not from the film or electrode.", "numerical_checks": "The relaxation took 7 DFT points, and left a largest force of 0.027 eV/Å. A single point with spin kept some moments, but changed the energy by under 0.005 eV a cell, which is too little to tell whether the stack is magnetic. A finer k-mesh moves PBEsol's barriers by up to 0.040 eV (1.7% of its gap), and the voltage across the film from -1.313 to -1.322 V (by 1%).", "doubts": ["The electrode is strained by up to 7.7%.", "Some of these results are doubtful; see the notes after them."], "the_film's_bulk": {"lattice": "stress-free", "atoms_in_its_cell": 10, "that_cell's_r²SCAN+rVV10_edges_A": [5.64, 5.64, 4.257], "angles_deg": [90.0, 90.0, 90.0], "gaps_eV": {"r²SCAN+rVV10": 2.8, "PBEsol": 2.39, "LDA": 2.34, "RPBE": 2.49, "TASK": 3.41, "HSE06": 3.51}, "the_polar_phase's_r²SCAN+rVV10_polarisation_across_the_film_uC_per_cm2": 84.5, "its_PBEsol_optical_permittivity": 6.25}, "the_electrodes": {"crystal": "rock-salt TiC", "face": "TiC(001)", "r²SCAN+rVV10_bulk_a_b_c_A": [4.319, 4.319, 4.319], "principal_strains_to_fit_the_film_percent": [-7.7, -7.7], "atomic_planes": 5, "atoms_in_its_first_plane": {"C": 4, "Ti": 4}}, "on_switching": {"about": "The downward state is the upward one inverted. Each electrode keeps one registry in both polarities, but its bonding can change. Symmetry holds its faces, which may be at a saddle point. The effective screening length is ε₀ times the barrier's change over the displacement field's, and is negative where that bonding outweighs the imperfect screening.", "either_electrode": {"electron_barrier_with_the_polarisation_pointing_away_less_towards_it_eV": {"r²SCAN+rVV10": 1.41, "PBEsol": 1.31, "LDA": 1.29, "RPBE": 1.37, "TASK": 1.72, "the_methods_agree_in_sign": "yes", "PBEsol_on_a_finer_k-mesh": 1.32}, "r²SCAN+rVV10_effective_screening_length_A": 0.087}}, "polarised_upwards": {"outcome": "It stays polar, with 88% of the bulk's polarisation across its middle.", "between_the_outermost_cation_planes_A": 33.59, "barriers_at_the_bottom_and_top_eV": {"HSE06's edges on r²SCAN+rVV10's line-up": {"for_electrons": [1.77, 0.36], "for_holes": [1.76, 3.18]}, "r²SCAN+rVV10": {"for_electrons": [1.47, 0.06], "for_holes": [1.36, 2.77]}, "PBEsol": {"for_electrons": [1.3, -0.01], "for_holes": [1.11, 2.43]}, "LDA": {"for_electrons": [1.24, -0.05], "for_holes": [1.12, 2.41]}, "RPBE": {"for_electrons": [1.34, -0.03], "for_holes": [1.17, 2.54]}, "TASK": {"for_electrons": [1.76, 0.04], "for_holes": [1.67, 3.39]}, "PBEsol_on_a_finer_k-mesh": {"for_electrons": [1.34, 0.02], "for_holes": [1.08, 2.4]}}, "upward_field_in_the_film_MV_per_cm": {"r²SCAN+rVV10": -4.2, "PBEsol": -3.9, "LDA": -3.8, "RPBE": -4.1, "TASK": -5.1}, "r²SCAN+rVV10_in_the_middle": {"upward_polarisation_of_its_structure_at_no_field_uC_per_cm2": 74.5, "upward_displacement_field_uC_per_cm2": 72.2, "strain_across_the_film_percent": -0.9}, "r²SCAN+rVV10_cation_planes_from_the_bottom": {"height_A": [0.0, 1.88, 4.19, 6.1, 8.41, 10.32, 12.63, 14.55, 16.85, 18.77, 21.07, 22.99, 25.28, 27.2, 29.48, 31.39, 33.59], "cations'_offset_above_their_layer's_anions_A": [0.43, 0.29, 0.42, 0.31, 0.41, 0.31, 0.41, 0.31, 0.41, 0.31, 0.41, 0.31, 0.41, 0.31, 0.39, 0.32, 0.27], "that_offset_in_the_bulk_A": [0.48, 0.36, 0.48, 0.36, 0.48, 0.36, 0.48, 0.36, 0.48, 0.36, 0.48, 0.36, 0.48, 0.36, 0.48, 0.36, 0.48], "states_at_the_Fermi_level_per_eV_and_cation": [0.0044, 0.00052, 4.6e-05, 6.6e-06, 2.1e-06, 2.3e-07, 3.7e-07, 1.6e-07, 1.5e-06, 2.3e-06, 2.4e-05, 0.00012, 0.00045, 0.006, 0.024, 0.047, 0.48], "cations'_mean_Bader_charge_e": [1.34, 2.46, 1.4, 2.46, 1.4, 2.46, 1.4, 2.46, 1.4, 2.46, 1.4, 2.46, 1.4, 2.46, 1.4, 2.46, 0.99]}, "r²SCAN+rVV10_interfaces": {"bottom": {"outermost_cations_to_the_electrode's_first_plane_A": 2.79, "that_plane's_buckling_A": 0.95, "outermost_non-metals'_heights_beyond_those_cations_A": {"O": [0.42, 0.44]}, "contacts_from_the_film_to_the_electrode": [{"pair": "O–Ti", "per_nm2": 6.3, "shortest_and_mean_A": [1.81, 1.83]}, {"pair": "Pb–Ti", "per_nm2": 31.4, "shortest_and_mean_A": [3.2, 3.53]}], "Bader_charge_of_the_electrode's_nearer_half_e_per_nm2": 2.09, "outermost_non-metals'_mean_Bader_charges_e": {"O": -1.26}, "search": "Of 8 structures relaxed on PET-MAD, no other was distinct and low enough to try in DFT."}, "top": {"outermost_cations_to_the_electrode's_first_plane_A": 2.46, "that_plane's_buckling_A": 0.85, "outermost_non-metals'_heights_beyond_those_cations_A": {"O": [-0.42, -0.12]}, "contacts_from_the_film_to_the_electrode": [{"pair": "O–Ti", "per_nm2": 3.1, "shortest_and_mean_A": [2.03, 2.03]}, {"pair": "Pb–Ti", "per_nm2": 18.9, "shortest_and_mean_A": [2.76, 3.19]}], "Bader_charge_of_the_electrode's_nearer_half_e_per_nm2": -0.12, "outermost_non-metals'_mean_Bader_charges_e": {"O": -1.25}, "search": "Of 8 structures relaxed on PET-MAD, no other was distinct and low enough to try in DFT."}}, "r²SCAN+rVV10_structure": {"formula": "O50Pb18Ti28Zr8C20", "cell_A": [[5.64, 0.0, 0.0], [0.0, 5.64, 0.0], [2.82, -2.82, 48.364]], "only_these_atoms_are_printed": "those from 0.7 Å inside the outermost cations' planes to 3.7 Å outside", "atoms_x_y_z_A": "Ti 0.00 0.00 -3.20; Ti 2.82 2.82 -3.20; C 1.41 1.41 -2.85; C 4.23 4.23 -2.85; C 4.23 1.41 -2.85; C 1.41 4.23 -2.85; Ti 2.82 0.00 -2.27; Ti 0.00 2.82 -2.25; O 0.00 2.82 -0.44; O 2.82 0.00 -0.42; Pb 0.00 0.00 0.00; Pb 2.82 2.82 0.00; O 0.00 2.82 33.17; O 2.82 0.00 33.47; Pb 0.00 0.00 33.59; Pb 2.82 2.82 33.59; Ti 2.82 0.00 35.50; C 4.22 4.24 35.99; C 1.42 1.40 35.99; C 1.42 4.24 35.99; C 4.22 1.40 35.99; Ti 0.00 2.82 36.25; Ti 0.00 0.00 36.35; Ti 2.82 2.82 36.35"}}, "notes_on_the_results": {"doubts": ["In this stack, in r²SCAN+rVV10 a band edge at a face is within 0.3 eV of the Fermi level or past it, so carriers may spill into the film and screen it more than they would with the true gap."]}, "run_times": ["r²SCAN+rVV10 relaxation of the film's bulk crystal in VASP (10 atoms): 1,257 s on 32 vCPUs (AMD EPYC).", "r²SCAN+rVV10, PBEsol, LDA, RPBE, TASK band edges of the film's bulk crystal in VASP (10 atoms): 85 s on 32 vCPUs (Intel Xeon).", "r²SCAN+rVV10, HSE06 band edges of the film's bulk crystal in VASP (10 atoms): 693 s on 32 vCPUs (Intel Xeon).", "r²SCAN+rVV10 Berry phases and PBEsol optical permittivity of the film's bulk crystal in VASP (10 atoms): 936 s on 32 vCPUs (AMD EPYC).", "r²SCAN+rVV10 relaxation of an electrode's bulk crystal in VASP (8 atoms): 642 s on 16 vCPUs (AMD EPYC).", "search for an interface's structure with the learned potential PET-MAD, 2 runs (74 atoms): 38 to 39 s each on 8 vCPUs (Intel Xeon).", "first relaxation of a capacitor with the learned potential PET-MAD (124 atoms): 13 s on 8 vCPUs (AMD EPYC).", "r²SCAN+rVV10 relaxation of a capacitor in VASP, with steps from PET-MAD (124 atoms): 4,841 s on 32 vCPUs (Intel Xeon).", "r²SCAN+rVV10 single point of a capacitor in VASP, with Bader charges by critic2 (124 atoms): 1,019 s on 32 vCPUs (Intel Xeon).", "PBEsol, LDA, RPBE single points of a capacitor in VASP (124 atoms): 1,084 s on 32 vCPUs (Intel Xeon).", "PBEsol single point of a capacitor in VASP (124 atoms): 947 s on 32 vCPUs (AMD EPYC).", "r²SCAN+rVV10 single point of a capacitor with spin in VASP (124 atoms): 2,843 s on 32 vCPUs (AMD EPYC).", "TASK single point of a capacitor in VASP (124 atoms): 1,700 s on 32 vCPUs (Intel Xeon).", "r²SCAN+rVV10 band edges and Berry phase of a crystal that repeats the film's middle in VASP (10 atoms): 82 s on 32 vCPUs (Intel Xeon)."]}